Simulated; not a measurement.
{"formula": "C6H4ClCu2N5", "space_group": "Cc", "property": "refractive index and optical absorption", "method": {"name": "r²SCAN+rVV10 by independent particles, moved to HSE06's gap, without excitons, local fields, phonons or spin–orbit coupling", "program": "dft", "known_error": "In our tests on 54 crystals with direct gaps over 1.2 eV, it missed the refractive index measured below the gap by 3% on average, while Abbe numbers were about a quarter too high, and absorption near the edge was often only half the measured."}, "notes": ["Local fields, which are strong in a molecule or a molecular ion, would lower the index most along its bonds, and can halve the birefringence.", "The onsets share the error of HSE06's gap. In our tests on 80 compounds of Cu or Ag, HSE06 missed the measured gap by 0.35 eV on average, and was usually too narrow.", "Coordinates of k are in the reciprocal axes of the conventional cell.", "The remaining notes are on the crystal's structure and ground state.", "r²SCAN binds monovalent Cu in halides too weakly against divalent Cu and the metal, by 0.3 to 0.5 eV for each Cu atom in our tests against measurement. So it makes the real CuCl, CuBr and CuI unstable, and halides with less Cu too stable.", "r²SCAN+rVV10 puts Cu's and Ag's filled d levels too high, so such a compound's gap is typically 0.6 to 1.1 eV too narrow, and can close."], "caution": "The crystal's structure or ground state is in some doubt; see the notes after the results.", "structure": {"cell": {"a": 19.553, "b": 3.513, "c": 11.466, "beta": 102.85}, "sites": [["Cu", "4a", 0, -0.0065, 0], ["Cu", "4a", 0.0946, 0.1666, 0.3139], ["C", "4a", 0.2098, 0.0634, 0.2103], ["C", "4a", 0.2408, 0.3329, 0.3982], ["C", "4a", 0.277, 0.1069, 0.1939], ["C", "4a", 0.3099, 0.378, 0.3897], ["C", "4a", 0.3285, 0.2734, 0.2835], ["C", "4a", 0.3961, 0.3547, 0.2563], ["N", "4a", 0.1907, 0.1827, 0.3103], ["N", "4a", 0.4033, 0.3359, 0.143], ["N", "4a", 0.4555, 0.4804, 0.3289], ["N", "4a", 0.4675, 0.4541, 0.1449], ["N", "4a", 0.4998, 0.4603, 0.7565], ["H", "4a", 0.169, 0.0656, 0.6423], ["H", "4a", 0.2231, 0.4288, 0.4765], ["H", "4a", 0.2898, 0.0153, 0.1112], ["H", "4a", 0.347, 0.5072, 0.4633], ["Cl", "4a", 0.0857, 0.5085, 0.5003]], "relaxed_in": "r²SCAN+rVV10", "starting_structure": "a measured one from the Crystallography Open Database"}, "values": {"refractive_index_at_long_wavelengths": 2.04, "electronic_permittivity": 4.17, "refractive_index_at_589_nm": 2.18, "refractive_index_at_589_nm_by_polarisation": {"along b": 1.84, "nearly perpendicular to the ab plane": 2.15, "at 6° from a": 2.5}, "birefringence_at_long_wavelengths": 0.503, "birefringence_at_589_nm": 0.656, "abbe_number": null, "onset_of_direct_absorption_at_1_per_μm_eV": 2.57, "onset_above_band_gap_eV": 0.13, "onset_of_direct_absorption_at_10_per_μm_eV": 3.4, "direct_absorption_at_589_nm_per_μm": 0, "efficiency_of_an_ideal_solar_cell_0.5_μm_thick_by_direct_absorption_percent": 10.5}, "ground_state": {"method": "r²SCAN+rVV10", "program": "dft", "energy_above_hull_meV_per_atom": 270, "magnetic_order": "none"}, "notes_on_the_results": {"notes": ["Every transition is moved up by 1.18 eV, which makes the least direct gap 2.55 eV, as in HSE06. The band gap in HSE06 is 2.44 eV, and without phonons nothing is absorbed between the two.", "The transition across r²SCAN+rVV10's least direct gap, at the zone-boundary point k = (0.5, 0.5, 0), is forbidden or nearly so: its Kane energy 2|p|²/m is under 0.01 eV. No transition at that point up to 3.0 eV higher has a mean Kane energy of 1 eV.", "Some polarisation reaches 1 per μm at 2.56 eV, and at 2.67 eV all of them do, a spread of 0.11 eV. The first polarisation lies along b and the last at 9° from c, 90° apart.", "Up to 10 eV, the mean ε₂, smoothed, has peaks of 4.1 at 3.9 eV, 5.1 at 5.6 eV, 4.5 at 6.9 eV and 3.3 at 8.7 eV.", "The mean index rises by 0.2375 from 656 to 486 nm, for an Abbe number of 5.0, which doesn't count, since the crystal absorbs at or near those wavelengths.", "Sunlight (AM1.5G) offers 7.0 mA/cm² above the band gap of 2.44 eV, of which a film 500 nm thick on a mirror, with no reflection at its front, absorbs 5.4 by direct transitions. With only the radiative loss of a perfect absorber with that gap, a film's efficiency would be 10.5%.", "The remaining notes are on the crystal's structure and ground state.", "Its volume ends 6% smaller than in the measured structure from which it began."]}, "run_times": {"this_property": ["HSE06 single point with band energies (36 atoms, 60 k-points, bands at 4 k-points): 65 s on 32 vCPUs (AMD EPYC).", "r²SCAN+rVV10 single point with independent-particle optics, 2 runs (36 atoms, 60 k-points): 42 s (1 k-point for the optics, 44 empty bands) and 6.0 min (91 empty bands) on 16 vCPUs (AMD EPYC).", "Together these used 2.4 vCPU-hours."]}}